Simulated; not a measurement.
{"formula": "Li2Sc2PaSe6", "space_group": "C2/m", "property": "refractive index and optical absorption", "method": {"name": "r²SCAN by independent particles, moved to HSE06's gap, without excitons, local fields, phonons or spin–orbit coupling", "program": "dft", "known_error": "In our test on PbTe, whose gap spin–orbit coupling nearly closes, this method falsely made it a solar cell of 28% efficiency."}, "notes": ["Spin–orbit coupling, which is left out, splits a partly filled f shell, and may change the gap and this spectrum markedly.", "The onsets share the error of HSE06's gap. We have no test on such magnets, and in our tests on four magnetic dioxides of actinides HSE06 missed the measured gap by 0.3 eV on average.", "Coordinates of k are in the reciprocal axes of the conventional cell.", "The remaining notes are on the crystal's structure and ground state.", "Few compounds of Pa have been made, so a missing competing phase is likelier than usual.", "A partly filled 5f shell has several states in r²SCAN, and a calculation can end in one that is up to 0.1 eV per atom above the lowest, with another gap and another ranking of the magnetic orders.", "r²SCAN puts the filled 5f levels of protactinium too high and the empty ones too low, so the real gap may be much wider than r²SCAN's.", "The ground state's two gaps alone don't show whether spin–orbit coupling has inverted the bands.", "With spin–orbit coupling a gap in r²SCAN is usually too narrow, unless the bands are inverted, so it needn't be nearer the real one than the gap without.", "r²SCAN can choose the wrong magnetic order, or give one to a crystal that really has none."], "caution": "Some of these results are doubtful; see the notes after them.", "values": {"refractive_index_at_long_wavelengths": 2.49, "electronic_permittivity": 6.22, "refractive_index_at_589_nm": 2.49, "refractive_index_at_589_nm_by_polarisation": {"perpendicular to the ab plane": 2.39, "along a": 2.54, "along b": 2.55}, "birefringence_at_long_wavelengths": 0.23, "birefringence_at_589_nm": 0.163, "abbe_number": null, "onset_of_direct_absorption_at_1_per_μm_eV": 1.68, "onset_above_band_gap_eV": 0.05, "onset_of_direct_absorption_at_10_per_μm_eV": 3.91, "direct_absorption_at_589_nm_per_μm": 7.3, "efficiency_of_an_ideal_solar_cell_0.5_μm_thick_by_direct_absorption_percent": 24.9}, "structure": {"cell": {"a": 6.85, "b": 11.919, "c": 6.855, "beta": 109.72}, "sites": [["Li", "4g", 0, 0.1676, 0], ["Sc", "4h", 0, 0.3341, 0.5], ["Pa", "2c", 0, 0, 0.5], ["Se", "4i", 0.2635, 0, 0.2573], ["Se", "8j", 0.2491, 0.3252, 0.2588]], "relaxed_in": "r²SCAN", "starting_structure": "a calculated one from the Alexandria database"}, "ground_state": {"method": "r²SCAN", "program": "dft", "energy_above_hull_meV_per_atom": 23, "magnetic_order": "ferromagnetic", "kind_of_order_is_decided_in_this_method": false}, "notes_on_the_results": {"notes": ["Spin–orbit coupling takes much of r²SCAN's gap, so this spectrum, which lacks it, may be far from the real one.", "Every transition is moved up by 1.33 eV, which makes the least direct gap 1.66 eV, as in HSE06. The band gap in HSE06 is 1.63 eV, and without phonons nothing is absorbed between the two.", "The transition across r²SCAN's least direct gap, at the zone-boundary point k = (0, 1, 0), is weak: its Kane energy 2|p|²/m is 0.03 eV, as a mean over polarisations. The first transition at that point whose mean Kane energy is 1 eV or more lies 2.55 eV higher.", "Some polarisation reaches 1 per μm at 1.66 eV, and at 1.78 eV all of them do, a spread of 0.12 eV. The first polarisation lies at 10° from a and the last perpendicular to the ab plane, 81° apart.", "Up to 9 eV, the mean ε₂, smoothed by 0.1 eV, has peaks of 1.4 at 2.0 eV, 11 at 4.4 eV and 8.4 at 6.5 eV.", "Light of 589 nm lies above the direct gap, so the index there is the real part of a complex one, which we haven't tested and which can change fast with the wavelength. The mean index doesn't rise from 656 nm to 486, where it is 2.71 and 2.57, so it has no Abbe number.", "Sunlight (AM1.5G) offers 24.6 mA/cm² above the band gap of 1.63 eV, of which a film 500 nm thick on a mirror, with no reflection at its front, absorbs 20.4. With only the radiative loss of a perfect absorber with that gap, a film's efficiency would be 24.9%. That is as uncertain as the absorption near the edge.", "The shift exceeds the gap that it corrects, so the strength of the absorption near the edge is uncertain. Where that absorption is strong, the index is uncertain too, even at long wavelengths. In a magnet one shift for all transitions is crude, and those within an ion's own shell, which colour many such crystals, are missing. With Pa, spin–orbit coupling could lower the edge by anything from almost nothing to about 1.2 eV, and no value from this spectrum is corrected for that. If p, d or f levels of Pa form a band edge, spin–orbit coupling mixes them, which can brighten a weak or forbidden transition, though not one that parity forbids, and can shrink the spread between polarisations. r²SCAN misplaces the f levels of Pa, so the transitions from or to them are unreliable.", "The remaining notes are on the crystal's structure and ground state.", "The ground state's moments on protactinium are the spins alone, without the orbital moments that spin–orbit coupling brings. The real moments on protactinium, and their order, may be quite different, or they may vanish.", "The magnetic order is undecided, since the lowest states are too close to rank with confidence."]}, "run_times": {"this_property": ["HSE06 single point with band energies, 2 runs (11 atoms, 3×3×3 k-mesh, bands at 5 k-points, spin-polarised): 3.3 to 5.2 min each on 16 vCPUs (Intel Xeon).", "PBEsol+U single point, 2 runs (11 atoms, 12 k-points, spin-polarised): 16 s to 3.5 min each on 4 vCPUs (Intel Xeon).", "PBEsol+U search for the lowest filling of the orbitals (11 atoms, 12 k-points, spin-polarised, light settings): 25 s on 4 vCPUs (Intel Xeon).", "r²SCAN single point with independent-particle optics, 2 runs (11 atoms, 192 k-points, spin-polarised): 95 s (1 k-point for the optics, 37 empty bands) and 26 min (71 empty bands, k·p interpolation between the k-points) on 16 vCPUs (Intel Xeon).", "Together these used 10 vCPU-hours."]}}